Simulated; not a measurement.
{"formula": "Zr2ON2", "space_group": "P1", "property": "effective masses", "method": {"name": "r²SCAN without spin–orbit coupling or phonons, as the bare bands' conductivity masses, averaged over each edge's carriers at 300 K", "program": "The DFT code and BoltzTraP2 26.3.1", "known_error": "In our tests against HSE06 with spin–orbit coupling, r²SCAN's mean masses were 8% off for the electrons of 12 semiconductors and 13% off for the holes of nine, which were mostly too light."}, "notes": ["A carrier's mass is the harmonic mean over directions.", "The distance to the next band is the least at one k-point, among the states within 0.1 eV of the edge.", "Coordinates of k are in the reciprocal axes of the conventional cell.", "The remaining notes are on the crystal's structure and ground state.", "The gap in r²SCAN is typically 20 to 30% too narrow, by our tests."], "structure": {"cell": {"a": 8.772, "b": 8.78, "c": 8.795, "alpha": 109.42, "beta": 109.53, "gamma": 109.35}, "sites": [["Zr", "1a", 0, 0, 0], ["Zr", "1a", 0.0042, 0.5055, 0.5026], ["Zr", "1a", 0.0337, 0.2443, 0.7178], ["Zr", "1a", 0.2164, 0.4658, 0.1888], ["Zr", "1a", 0.2394, 0.7137, 0.9701], ["Zr", "1a", 0.2614, 0.2131, 0.4712], ["Zr", "1a", 0.2808, 0.9662, 0.749], ["Zr", "1a", 0.4579, 0.1789, 0.2202], ["Zr", "1a", 0.4992, 0.9272, 0.4409], ["Zr", "1a", 0.5104, 0.4319, 0.9378], ["Zr", "1a", 0.5431, 0.7546, 0.7203], ["Zr", "1a", 0.7271, 0.4648, 0.6903], ["Zr", "1a", 0.7517, 0.7252, 0.4729], ["Zr", "1a", 0.7587, 0.2104, 0.9663], ["Zr", "1a", 0.7832, 0.9581, 0.2515], ["Zr", "1a", 0.9661, 0.6713, 0.2194], ["O", "1a", 0.015, 0.2465, 0.455], ["O", "1a", 0.028, 0.9476, 0.2411], ["O", "1a", 0.2872, 0.6937, 0.7294], ["O", "1a", 0.3, 0.4916, 0.9825], ["O", "1a", 0.4716, 0.4862, 0.7069], ["O", "1a", 0.5241, 0.9503, 0.1949], ["O", "1a", 0.5287, 0.2354, 0.0238], ["O", "1a", 0.7195, 0.4368, 0.4163], ["N", "1a", 0.0256, 0.7551, 0.5053], ["N", "1a", 0.2142, 0.9422, 0.9595], ["N", "1a", 0.2153, 0.7276, 0.2033], ["N", "1a", 0.2446, 0.1753, 0.7013], ["N", "1a", 0.2635, 0.2572, 0.2442], ["N", "1a", 0.4802, 0.6689, 0.4368], ["N", "1a", 0.4921, 0.1845, 0.4798], ["N", "1a", 0.509, 0.9854, 0.6994], ["N", "1a", 0.7042, 0.6831, 0.195], ["N", "1a", 0.7424, 0.9764, 0.0065], ["N", "1a", 0.757, 0.4505, 0.9329], ["N", "1a", 0.785, 0.9887, 0.5124], ["N", "1a", 0.7959, 0.7419, 0.741], ["N", "1a", 0.981, 0.2027, 0.9234], ["N", "1a", 0.983, 0.4754, 0.7383], ["N", "1a", 0.9909, 0.4392, 0.2427]], "relaxed_in": "r²SCAN", "starting_structure": "a calculated one from the Materials Project"}, "values": {"electron_mass_mₑ": 0.74, "electron_masses_by_direction_mₑ": {"at 4° from [101]": 0.63, "at 21° from the normal to the ac plane": 0.79, "at 16° from [11−1]": 0.82}, "electron_density_of_states_mass_mₑ": 0.74, "effective_density_of_conduction_states_at_300_K_per_cm3": 1.6e+19, "conduction_bottom_at": "Γ", "distance_to_the_next_conduction_band_eV": 0.62, "hole_mass_mₑ": 1.7, "hole_masses_by_direction_mₑ": {"at 4° from [101]": 1.0, "at 11° from [011]": 1.8, "at 11° from [110]": 5.1}, "hole_density_of_states_mass_mₑ": 3.1, "effective_density_of_valence_states_at_300_K_per_cm3": 1.3e+20, "valence_top_at": "near k = (0.29, 0.24, −0.28)", "distance_to_the_next_valence_band_eV": 0.06}, "ground_state": {"method": "r²SCAN", "program": "dft", "energy_above_hull_meV_per_atom": 0, "magnetic_order": "none"}, "run_times": {"this_property": ["r²SCAN single point with band energies, 6 runs (40 atoms, 3×3×3 k-mesh): from 14 s (bands at 1 k-point) to 2.7 min (bands at 320 k-points) on 16 vCPUs (AMD EPYC), summing to 11 min.", "BoltzTraP2, band interpolation and Boltzmann transport (40 atoms, 6 bands, 555 irreducible k-points): 5 s on 4 vCPUs (Intel Xeon).", "Together these used 2.8 vCPU-hours."]}}